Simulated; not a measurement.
{"subject": "Diffusion of one P adatom on V(110)", "series": ["Adatoms on V(110), in which the adatom changes", "P adatoms on metals' bcc (110) faces, in which the substrate's metal changes"], "substrate": "The cell has V₆₄ and one adatom, in 10.25 × 10.25 Å at 109°, and is 21.7 Å high. It was cut from the bcc crystal (a = 2.959 Å in PBEsol), with close-packed rows along x, and its lowest 32 atoms are held. The clean slab was relaxed in each semilocal method, also from one random shake, which found nothing lower by over 0.02 eV. No other reconstruction was tried, whatever the real face does.", "method": {"PBEsol": "Plane-wave PAW in the DFT code, with a cutoff of 420 eV (the middle of a smooth one), 3 × 3 k-points centred on Γ, Gaussian smearing of 0.15 eV extrapolated to zero, and a dipole correction. Sites and saddles were run without spin, unless a test of each found a lower magnetic state. Each site and saddle is converged to 0.03 eV/Å on DFT's own forces, and each saddle's DFT curvature along its path is negative or nearly zero, unless a doubt says otherwise. Forces had an SCF tolerance of 1e-6 eV an atom, which is looser than the default. Each energy had the default, and the program's search for lower electronic states. In a magnetic slab that search keeps the order of the slab's moments.", "r²SCAN+rVV10": "Converged in the same way at its own lattice constant (+0.6%), with a cutoff of 450 eV. Its points began at PBEsol's, and it had no search of its own for other sites or paths.", "RPBE": "Converged in the same way at its own lattice constant (+2.1%), with a cutoff of 420 eV. Its points began at PBEsol's, and it had no search of its own for other sites or paths.", "search": "The learned potential PET-OMat-S v1.0.0 and then PET-MAD-S v1.6.0, corrected to this case's 18 PBEsol points, proposed the structures. From 6 unlike places it found 2 sites and traced 3 paths between sites. Exchange with the surface's atoms isn't covered. Every energy here is DFT's, but which sites a saddle joins, and the stability of each point in other directions, rest on that corrected potential.", "left_out": "The energies have no zero-point or thermal part, and no spin–orbit coupling. The cell is neutral, and the surface has no defects but those named."}, "known_errors": ["Against 87 measured barriers on flat faces, mostly of metals, r²SCAN+rVV10's median error is 26% (0.08 eV), more often too high than too low, which misses our mark of 20%. Between cases that share an adatom or a substrate and differ by over 0.1 eV, it has the right order in 169 of 186 pairs, with a mean error of 47% of the mean difference. The measurements have errors too, and those of different laboratories sometimes differ severalfold. On the 67 that all three have, the median errors are 25% in r²SCAN+rVV10, 26% in PBEsol and 19% in RPBE.", "Against 26 measured adsorption energies of metal atoms, nearly all on metals, r²SCAN+rVV10's median error is 26% (0.53 eV; always guessing the measured median gives 15%), and it binds too strongly in 21. That misses our mark of 10%.", "A harder search from other starts, begun on another potential, was made for 24 random cases of this sort. It changed none of 31 barriers by over 0.03 eV, and 2 more had a value in only one of the searches. Rearranged structures are only met by chance, and it met one over 0.1 eV below the usual search's lowest in 1 of those cases. In one its lowest site was 1.6 eV (20%) higher.", "In 15 random cases on flat metals, two more layers with a finer k-mesh and more vacuum changed barriers by a mean of 0.01 eV (2% of their mean size) and at most 0.03 eV, and adsorption energies by a mean of 0.04 eV (1% or less of their mean size) and at most 0.14 eV. In 1 case the larger cell gave no barrier. In one more the two cells' lowest sites were unlike structures, 2.8 eV apart.", "In 11 random cases on flat metals, a wider cell changed barriers by a mean of 0.01 eV (3% of their mean size) and at most 0.07 eV, and adsorption energies by a mean of 0.04 eV (1% of their mean size) and at most 0.11 eV. In one more the two cells' lowest sites were unlike structures, 1.1 eV apart."], "meanings": "An adsorption energy is from the clean slab and the free atom, and is negative where the atom binds. A barrier for hopping is the highest saddle on the lowest route that was found from the adatom's lowest site to a copy of it, less that site's energy. A structure counts as rearranged, and not as a site, if an atom of the slab has left its place, or if the adatom lies over 2 Å below where it would touch the slab from above (by covalent radii).", "doubts": ["Some of these results are doubtful; see the notes after them."], "energies_eV": {"barrier for hopping, in the easiest direction": {"PBEsol": 0.374, "r²SCAN+rVV10": 0.521, "RPBE": 0.41}, "adsorption energy": {"PBEsol": -6.012, "r²SCAN+rVV10": -5.662, "RPBE": -5.274}}, "agreement_between_methods": ["The barrier for hopping spans 0.147 eV among these 3 methods, or 34% of their mean size.", "The adsorption energy spans 0.738 eV among these 3 methods, or 13% of their mean size.", "They agree on the sign of each energy that more than one of them gives."], "rates_per_second": {"about": "At 25, 100, 250 and 400 °C, for crossing one copy of that saddle from the site that its barrier counts from, by transition-state theory with no tunnelling or recrossing. Every method takes PBEsol's prefactors, which treat the adatom alone, on a held slab, as a quantum harmonic oscillator. The prefactors haven't been checked against measurements, and an error of 0.1 eV in a barrier changes a rate 49-fold at 25 °C and 5.6-fold at 400 °C.", "hopping, in the easiest direction": {"prefactor": "5.4e12, 5.3e12, 5.2e12, 5.2e12 (from vibrations of 5.0, 8.6 and 9.3 THz at the site, and 8.0 and 9.7 THz across the saddle)", "PBEsol": "2.6e6, 4.7e7, 1.3e9, 8.3e9", "r²SCAN+rVV10": "8.4e3, 4.9e5, 5.0e7, 6.6e8", "RPBE": "6.3e5, 1.5e7, 5.9e8, 4.5e9", "fastest_over_slowest": "3.1e2, 97, 26, 13"}}, "routes_in_PBEsol": {"barrier for hopping, in the easiest direction": "Routes of this height span the whole plane. On the corrected potential one of them has 2 moves, of 1.3 and 1.3 Å, and advances by (2.6, 0.0) Å."}, "sites_and_saddles_in_PBEsol": {"lowest site": {"place": "a long bridge (the lattice's own site)", "nearest_neighbours_A": "2 V at 2.27, 1 V at 2.54, 1 V at 2.55", "height_over_the_clean_slab's_outermost_atom_A": 1.54, "most_displaced_atom_of_the_slab": "V, by 0.15 Å", "adatom's_Bader_charge_e": -1.02, "adatom's_Hirshfeld_moment_muB": 0.0, "change_in_the_work_function_eV": 0.07, "atoms_around_the_adatom_A": "P 0.00 0.00 0.00; V 0.94 1.33 -1.58; V -0.94 -1.33 -1.58; V 1.73 -1.22 -1.42; V -1.73 1.22 -1.42; V 0.00 0.00 -3.51; V 3.44 1.17 -1.54; V -0.04 3.64 -1.54; V 0.04 -3.64 -1.54; V -3.44 -1.18 -1.54"}, "saddle of the hop": {"energy_over_the_lowest_site_eV": 0.374, "place": "a short bridge", "nearest_neighbours_A": "1 V at 2.26, 1 V at 2.27, 1 V at 2.69", "height_over_the_clean_slab's_outermost_atom_A": 1.63, "most_displaced_atom_of_the_slab": "V, by 0.26 Å", "adatom's_Bader_charge_e": -0.97, "adatom's_Hirshfeld_moment_muB": 0.0, "change_in_the_work_function_eV": 0.06, "adatom's_rough_share_of_the_motion_along_the_path": 0.87, "atoms_around_the_adatom_A": "P 0.00 0.00 0.00; V -1.51 -0.02 -1.68; V 1.53 -0.12 -1.67; V 0.41 2.20 -1.50; V -0.40 -2.31 -1.50; V -2.19 2.39 -1.61; V 2.21 -2.52 -1.61; V -0.41 1.15 -3.58; V 0.42 -1.28 -3.58; V 2.93 2.37 -1.62; V -2.92 -2.49 -1.62"}}, "clean_surface": {"work_function_eV": {"PBEsol": 4.88, "r²SCAN+rVV10": 4.93, "RPBE": 4.61}, "top_layer's_d_band_centre_from_the_Fermi_level_eV": {"PBEsol": {"V": 0.76}}, "largest_Hirshfeld_moment_of_an_atom_muB": {"PBEsol": 0.0, "r²SCAN+rVV10": 1.69, "RPBE": 0.61}}, "free_atom": {"moment_muB": {"PBEsol": 3.0, "r²SCAN+rVV10": 3.0, "RPBE": 3.0}}, "notes_on_the_results": {"doubts": ["The clean slab is magnetic in r²SCAN+rVV10 (up to 1.69 μB on an atom) and RPBE (up to 0.61 μB on an atom), but not in PBEsol. That magnetism may be an error of the functional, which its values then carry."]}, "run_times": ["r²SCAN+rVV10 relaxation of a bulk metal in the DFT code (1 atoms): 10 s on 8 vCPUs (AMD EPYC).", "r²SCAN+rVV10 relaxation of a clean slab (64 atoms): 3,314 s on 16 vCPUs (AMD EPYC).", "PBEsol relaxation of a bulk metal in the DFT code (1 atoms): 11 s on 8 vCPUs (AMD EPYC).", "PBEsol relaxation of a clean slab, 2 runs (64 atoms): 143 to 254 s each on 16 vCPUs (AMD EPYC).", "search for sites and paths on the learned potential PET-OMat-S v1.0.0 (65 atoms): 79 s on 8 vCPUs (Intel Xeon).", "PBEsol single points that steer the search in the DFT code, 3 runs (65 atoms): 12 to 19 s each on one H100.", "search for sites and paths on the learned potential PET-MAD-S v1.6.0, corrected to the DFT points so far, 4 runs (65 atoms): 125 to 482 s each on 8 vCPUs (AMD EPYC, Intel Xeon).", "PBEsol points that settle a minimum, and its search for lower states, in the DFT code, 3 runs (65 atoms): 33 to 63 s each on one H100.", "PBEsol points that settle a saddle, and its search for lower states, in the DFT code (65 atoms): 53 s on one H100.", "PBEsol single point of a clean slab, with the search for lower states, in the DFT code (64 atoms): 211 s on 16 vCPUs (AMD EPYC).", "PBEsol states of a free atom in the DFT code (1 atoms): 12 s on 8 vCPUs (AMD EPYC).", "PBEsol single points for the adatom's vibrations in the DFT code, 2 runs (65 atoms): 16 to 21 s each on one H100.", "r²SCAN+rVV10 single point of a clean slab, with the search for lower states, in the DFT code (64 atoms): 367 s on 16 vCPUs (AMD EPYC).", "r²SCAN+rVV10 states of a free atom in the DFT code (1 atoms): 36 s on 8 vCPUs (AMD EPYC).", "r²SCAN+rVV10 points that settle a saddle, and its search for lower states, in the DFT code (65 atoms): 112 s on one H100.", "r²SCAN+rVV10 points that settle a minimum, and its search for lower states, in the DFT code (65 atoms): 48 s on one H100.", "RPBE relaxation of a bulk metal in the DFT code (1 atoms): 10 s on 8 vCPUs (AMD EPYC).", "RPBE relaxation of a clean slab, 2 runs (64 atoms): 353 to 383 s each on 16 vCPUs (AMD EPYC).", "RPBE single point of a clean slab, with the search for lower states, in the DFT code (64 atoms): 347 s on 16 vCPUs (AMD EPYC).", "RPBE states of a free atom in the DFT code (1 atoms): 13 s on 8 vCPUs (AMD EPYC).", "RPBE points that settle a saddle, and its search for lower states, in the DFT code (65 atoms): 53 s on one H100.", "RPBE points that settle a minimum, and its search for lower states, in the DFT code (65 atoms): 50 s on one H100."]}